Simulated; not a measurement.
{"formula": "K3Zn2HF6", "space_group": "I4/mmm", "property": "band gap", "method": {"name": "HSE06, without phonons or spin–orbit coupling, but for the values that name the coupling", "program": "dft"}, "notes": ["Coordinates of k are in the reciprocal axes of the conventional cell."], "structure": {"cell": {"a": 4.141, "c": 19.905}, "sites": [["K", "2a", 0, 0, 0], ["K", "4e", 0, 0, 0.1822], ["Zn", "4e", 0, 0, 0.4128], ["H", "2b", 0, 0, 0.5], ["F", "4e", 0, 0, 0.3127], ["F", "8g", 0, 0.5, 0.0904]], "relaxed_in": "r²SCAN", "starting_structure": "a calculated one, made by putting other elements into a structure from the Materials Project or the Crystallography Open Database and relaxing it with the learned potential PET-OMat"}, "values": {"band_gap_eV": 5.12, "gap_type": "indirect", "valence_top_at": "zone-boundary point k = (0.5, 0.5, 0.5)", "conduction_bottom_at": "zone-boundary point k = (0, 0, 1)", "least_direct_gap_eV": 6.45, "least_direct_gap_at": "zone-boundary point k = (0, 0, 1)", "band_gap_with_spin_orbit_eV": 5.12}, "ground_state": {"method": "r²SCAN", "program": "dft", "energy_above_hull_meV_per_atom": 28, "band_gap_eV": 3.84, "magnetic_order": "none"}, "notes_on_the_results": {"notes": ["Spin–orbit coupling doesn't change the gap in r²SCAN on this structure, and so is taken not to change HSE06's."], "on_the_method": {"known_error": "In our tests on ten ionic halides to which it gave 4 to 6 eV, HSE06 was 1.1 to 2.6 eV narrower than the measured band gap."}}, "run_times": {"this_property": ["HSE06 single point with band energies (12 atoms, 49 k-points, bands at 4 k-points): 12 s on 16 vCPUs (AMD EPYC).", "r²SCAN+SOC single point with band energies (12 atoms, 64 k-points, with a search for the band edges over many further k-points): 12 s on 16 vCPUs (Intel Xeon).", "Together these used 6.4 vCPU-minutes.", "Of these, the runs added for a study of the band edges with spin–orbit coupling (methods run: r²SCAN+SOC) used 3.2 vCPU-minutes.", "A calculation may also rest on runs that weren't added for it."]}}